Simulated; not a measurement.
{"formula": "CeYO2Se", "space_group": "Cm", "property": "magnetic ground state among collinear orders", "method": {"name": "r²SCAN", "program": "dft", "known_error": "On compounds of Ce, Yb and the actinides in our tests, it told rightly whether a magnet has a net moment or is an antiferromagnet in 29 of 41, and gave moments to 30 of 43 that have no magnetic order. Its competing phases and elements may have used any of our builds. Put on one zero, their energies agreed within 0.13 meV per atom in nine of ten, but about one magnetic run in fifty ended in another state."}, "notes": ["The moments are spins alone, and a site's is that within a sphere whose radius is about 0.4 of its atom's shortest bond.", "The crystal's structure is within 0.1 Å of space group Amm2.", "r²SCAN leaves the 4f electron of trivalent Ce at the Fermi level, which can make an insulator a metal. A partly filled 4f shell has several states in r²SCAN, and a calculation can end in one that is up to 0.1 eV per atom above the lowest.", "Beside the open 4f shell of trivalent Ce, Eu or Yb, the gap in r²SCAN usually opens at the 4f levels, and was 4 to 8 times too narrow in our tests on five oxides.", "The moment on Ce is the spin alone, without the orbital moment, which opposes the spin and is usually larger."], "caution": "Some of these results are doubtful; see the notes after them.", "values": {"magnetic_order": "ferromagnetic", "kind_of_order_is_decided_in_this_method": false, "net_moment_μB_per_formula_unit": 1.0, "magnetisation_T": 0.12, "site_moments_μB": {"Ce": 0.93}}, "structure": {"cell": {"a": 12.366, "b": 3.908, "c": 4.092, "beta": 90.12}, "sites": [["Ce", "2a", 0, 0, 0], ["Y", "2a", 0.3174, 0, 0.5025], ["O", "2a", 0.387, 0, 0.0033], ["O", "2a", 0.9059, 0, 0.5037], ["Se", "2a", 0.6344, 0, 0.5069]], "relaxed_in": "r²SCAN", "starting_structure": "a calculated one from the Alexandria database"}, "ground_state": {"method": "r²SCAN", "program": "dft", "energy_above_hull_meV_per_atom": 0}, "notes_on_the_results": {"notes": ["By their coarse meshes of k-points, the list's energies can be several meV off.", "The runs in the list of orders had another structure, spin state or filling of the orbitals than the ground state, so their energies don't measure the coupling of its spins.", "The crystal's relaxation began in space group I4mm with 5 atoms in the primitive cell, and didn't keep that symmetry.", "The magnetic order is undecided, since the lowest states are too close to rank with confidence. One of them has opposed spins and no net moment, and the values are for another.", "This is the lowest state found from nine collinear starts. The list's distances and energies, per Ce, are from rougher runs with fewer k-points, on one structure from earlier in the search, far from the final one. With the two compared states relaxed and with the full k-points, the best other state lies 0.8 meV per Ce higher. The gap depends on the order: in r²SCAN and on the same k-points, another state, with opposed spins and no net moment, has a gap that is 0.06 eV wider. In the rougher runs, an opposed order at −0.5 meV per Ce has a gap in r²SCAN that is 0.41 eV wider than parallel spins'.", "Parallel spins gain 265 meV per Ce by a distortion that changes the crystal's symmetry, to which an opposed order led, and the comparison allows for that. Much of that gain may come from another filling of the f orbitals, and not from the atoms' moves."]}}